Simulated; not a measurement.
{"formula": "BaPd2SnP", "space_group": "P4/nmm", "property": "Mössbauer parameters", "of": {"nucleus": "119Sn"}, "method": {"name": "r²SCAN", "program": "dft", "known_error": "In our tests its isomer shifts missed 27 measured ones by 0.12 mm/s on average, and its splittings were typically a quarter off, and too large for tin(II)."}, "notes": ["The parameters are for atoms at rest. Velocities are for the γ ray of 23.87 keV. The splitting has the sign of eQVzz, for the excited level's tabulated quadrupole moment Q of −132 mb (Stone, IAEA, INDC(NDS)-0833, 2021).", "The isomer shift is against CaSnO₃ or SnO₂, from the density at the nucleus by a straight line that is fitted to the measured shifts of 27 sites. How well it ranks similar crystals hasn't been tested.", "Spin–orbit coupling is left out, which can move the gradients at and beside Sn. In our tests it moved some heavy elements' by next to nothing, and Bi's in Bi₂Se₃ by over half."], "values": {"sites": {"Sn": {"isomer_shift_mm_per_s": 2.0, "quadrupole_splitting_mm_per_s": 1.29, "Vzz_1e21_V_per_m2": -15.5, "asymmetry": 0, "Vzz_axis": "along c"}}}, "structure": {"origin_choice": 2, "cell": {"a": 4.49, "c": 10.657}, "sites": [["Ba", "2c", 0.25, 0.25, 0.2295], ["Pd", "2a", 0.75, 0.25, 0], ["Pd", "2c", 0.25, 0.25, 0.6542], ["Sn", "2b", 0.75, 0.25, 0.5], ["P", "2c", 0.25, 0.25, 0.887]], "relaxed_in": "r²SCAN", "starting_structure": "a calculated one from the Open Quantum Materials Database"}, "ground_state": {"method": "r²SCAN", "program": "dft", "energy_above_hull_meV_per_atom": 80, "magnetic_order": "none"}, "notes_on_the_results": {"notes": ["By Löwdin's projections, Sn's valence shell holds 1.39 s and 2.65 p electrons, of which the p orbital along the axis of Vzz holds 1.02 electrons, and the two across it 0.82 each on average. These counts move charge from anions to cations, so they compare only between sites with like neighbours, and to about 0.03 electron. In our tests an imbalance of under 0.2 electron followed the gradient poorly. In a few test crystals an s electron was worth about +3.6 mm/s of shift, and a p electron −0.4."]}, "run_times": {"this_property": ["r²SCAN single point with electric field gradients (10 atoms, 1,960 k-points): 25 s on 16 vCPUs (Intel Xeon).", "r²SCAN single point with electric field gradients (10 atoms, 864 k-points): 49 s on 4 vCPUs (Intel Xeon).", "r²SCAN single point (10 atoms, 384 k-points): 43 s on 4 vCPUs (Intel Xeon).", "Together these used 13 vCPU-minutes."]}}